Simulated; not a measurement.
{"material": "amorphous Si₆₁B₂₀Ge₁₉ oxide", "family": "silicate glasses and oxynitrides", "design": {"base": "Si", "second": "Ge", "second_percent": 19, "third": "B", "third_percent": 20, "fourth": null, "fourth_percent": 0, "nitrogen": 0}, "nominal_atomic_percent": {"B": 6.9, "Ge": 6.55, "O": 65.52, "Si": 21.03}, "method": "One cell of this glass, which learned potentials quenched from the melt and DFT then relaxed. One cell's values scatter about the glass's. Springs kept the hot anions from pairing. So fast a quench leaves more disorder than a real glass has, and the composition may really crystallise or unmix. VASP then calculated the cells in r²SCAN+rVV10 at one k-point, without spin. A cell counts as relaxed if no force is over 0.15 eV/Å. A learned potential proposes how the ions follow a strain or a field, and directions in which it slides are pinned. That can leave one cell's modulus a fifth too high. The moduli are Voigt's averages, an upper bound. Neighbours are counted within 1.32 times the cation's usual distance to its three nearest anions, and their means are over the cations. The mean bond length averages each kind of bond's median. The formation energy is from the elements' crystals and molecules, whose runs had their own cutoff and k-meshes, with no correction. The electrons' responses are plain r²SCAN's. The spectrum is of independent electrons on a finer mesh, with the empty bands raised by HSE06's shift. Tauc's line is fitted where α is 30,000 to 100,000 per cm, and no gap is given where it ends well below the cells' lowest transitions. The index is at 633 nm, from ε∞ in a finite field, with that spectrum's dispersion.", "check_against_measurements": {"summary": "Against measurements on dense films and bulk glasses of oxides and oxynitrides, this method's mean error, and its root-mean-square error in a change, were: density 1% low and 5% (45 cases); Young's modulus 18% low and 21% (29 cases); index 1% high and 3% (34 cases); dielectric constant κ 3% low and 37% (76 cases); Tauc gap 13% low and 23% (31 cases, and 1 with no value). Over amorphous materials of all sorts, they were 1% high and 2% for 50 bond lengths, and 1% high and 13% for 53 coordination numbers. No formation energy or thermal conductivity was compared.", "properties": {"density": {"bar": "met", "least_change_taken_as_resolved": "12%"}, "Young's modulus": {"bar": "missed, with an error in a change of 21% (23% among films), against a bar of 11% and 64% for predicting no change", "least_change_taken_as_resolved": "26%"}, "refractive index": {"bar": "missed, with an error in a change of 4.1% among films, against a bar of 3.5% and 19% for predicting no change", "least_change_taken_as_resolved": "7%"}, "dielectric constant κ": {"bar": "missed, with an error in a change of 37% (45% among films), against a bar of 15% and 90% for predicting no change", "least_change_taken_as_resolved": "57%"}, "Tauc gap": {"bar": "missed, with an error in a change of 23%, against a bar of 9% and 39% for predicting no change", "least_change_taken_as_resolved": "26%"}, "mean bond length": {"bar": "missed, with an error in a change of 2.7% among films, against a bar of 2% and 22% for predicting no change", "least_change_taken_as_resolved": "4%"}, "mean coordination number": {"bar": "missed, with an error in a change of 13% (15% among films), against a bar of 10% and 69% for predicting no change", "least_change_taken_as_resolved": "17%"}}}, "atoms_in_the_cell": {"B": 6, "Ge": 7, "O": 65, "Si": 21}, "density_g_per_cm3": 2.437, "youngs_modulus_gpa": 55.295, "mean_coordination": 3.824, "mean_bond_length_angstrom": 1.61, "formation_energy_ev_per_atom": -2.644, "bulk_modulus_gpa": 36.058, "shear_modulus_gpa": 22.217, "failures": [], "structure_from_the_learned_potential": {"cubic_cell_side_angstrom": 11.461, "positions_angstrom": {"B": [[7.455, 2.326, 10.74], [3.965, 6.467, 4.268], [3.863, 1.421, 4.476], [6.612, 9.109, 1.082], [10.37, 0.291, 2.543], [1.515, 1.344, 7.273]], "Ge": [[5.181, 2.328, 9.3], [0.808, 1.827, 9.898], [3.326, 0.592, 11.145], [0.707, 4.78, 9.294], [9.493, 4.584, 2.36], [1.851, 4.152, 6.365], [2.07, 6.787, 11.157]], "O": [[8.194, 3.892, 7.981], [6.132, 5.534, 8.124], [3.075, 1.48, 3.365], [1.746, 2.384, 6.388], [3.569, 4.445, 6.247], [1.259, 2.302, 1.636], [3.507, 10.561, 0.508], [11.119, 6.839, 3.623], [3.032, 5.353, 10.997], [10.988, 1.973, 11.057], [1.489, 9.077, 2.864], [9.95, 4.641, 4.053], [1.598, 10.455, 5.059], [6.831, 1.874, 9.602], [7.452, 8.053, 1.124], [8.207, 3.464, 2.398], [8.576, 3.078, 10.57], [4.261, 0.917, 9.72], [8.759, 8.598, 6.397], [6.258, 8.622, 5.6], [1.509, 6.961, 1.333], [7.148, 1.078, 2.965], [5.173, 5.217, 1.027], [10.534, 6.436, 6.053], [2.252, 0.192, 7.182], [10.778, 4.008, 1.33], [1.693, 0.503, 10.573], [6.965, 2.031, 0.519], [9.697, 7.179, 8.359], [6.29, 4.057, 6.057], [3.68, 1.858, 0.819], [6.786, 10.188, 1.912], [5.205, 6.507, 10.235], [5.573, 9.047, 0.183], [3.022, 8.233, 10.783], [10.546, 4.156, 9.148], [4.572, 2.485, 4.928], [8.449, 5.546, 10.002], [7.664, 10.389, 4.473], [0.715, 6.31, 10.15], [4.31, 7.016, 5.462], [10.224, 1.539, 2.025], [0.139, 11.358, 2.994], [8.948, 6.025, 1.577], [3.744, 8.296, 1.839], [4.979, 3.798, 10.214], [8.043, 6.071, 6.481], [1.62, 3.394, 9.894], [9.407, 7.752, 10.935], [3.964, 0.242, 5.145], [9.27, 10.957, 2.572], [3.734, 9.474, 6.347], [4.814, 2.534, 7.62], [10.019, 8.398, 1.9], [2.761, 6.841, 3.712], [5.687, 3.212, 2.574], [10.795, 9.304, 4.341], [7.287, 7.734, 9.218], [0.941, 4.814, 5.022], [4.801, 5.569, 3.645], [0.512, 1.463, 8.218], [3.214, 3.94, 2.346], [1.301, 5.116, 7.7], [5.041, 7.892, 7.876], [8.551, 7.946, 4.007]], "Si": [[5.907, 6.952, 8.86], [7.701, 11.02, 2.971], [8.719, 7.099, 9.642], [2.901, 10.8, 5.944], [2.795, 2.405, 2.067], [7.197, 4.859, 7.125], [4.837, 8.278, 6.312], [10.107, 8.118, 3.491], [7.776, 8.904, 5.122], [4.635, 5.181, 10.96], [9.267, 7.099, 6.8], [4.736, 4.505, 2.417], [2.338, 7.774, 2.473], [11.203, 2.46, 1.135], [8.959, 4.137, 9.404], [0.668, 10.068, 3.823], [7.024, 2.446, 2.099], [4.817, 3.385, 6.238], [11.039, 5.649, 4.728], [8.972, 7.538, 1.022], [3.974, 9.029, 0.409]]}}, "structure_relaxed_by_dft": {"cubic_cell_side_angstrom": 11.45, "positions_angstrom": {"B": [[7.438, 2.308, 10.738], [3.963, 6.457, 4.284], [3.85, 1.424, 4.455], [6.6, 9.118, 1.084], [10.351, 0.294, 2.535], [1.528, 1.343, 7.263]], "Ge": [[5.169, 2.323, 9.287], [0.791, 1.807, 9.89], [3.308, 0.591, 11.14], [0.717, 4.759, 9.3], [9.47, 4.59, 2.353], [1.866, 4.149, 6.361], [2.061, 6.778, 11.152]], "O": [[8.194, 3.886, 7.97], [6.142, 5.535, 8.107], [3.043, 1.507, 3.356], [1.765, 2.383, 6.377], [3.582, 4.452, 6.224], [1.244, 2.319, 1.606], [3.503, 10.556, 0.527], [11.118, 6.826, 3.606], [3.025, 5.345, 10.958], [10.948, 1.958, 11.04], [1.482, 9.062, 2.859], [9.949, 4.628, 4.043], [1.59, 10.454, 5.053], [6.809, 1.846, 9.603], [7.462, 8.079, 1.115], [8.166, 3.492, 2.4], [8.556, 3.068, 10.56], [4.215, 0.928, 9.698], [8.765, 8.588, 6.395], [6.261, 8.596, 5.598], [1.515, 6.923, 1.349], [7.144, 1.092, 2.991], [5.158, 5.229, 1.026], [10.546, 6.43, 6.039], [2.27, 0.192, 7.175], [10.74, 4.015, 1.302], [1.671, 0.482, 10.58], [6.956, 2.013, 0.533], [9.708, 7.154, 8.348], [6.299, 4.051, 6.037], [3.671, 1.869, 0.812], [6.753, 10.191, 1.929], [5.208, 6.504, 10.224], [5.561, 9.04, 0.186], [3.009, 8.23, 10.784], [10.545, 4.127, 9.132], [4.572, 2.476, 4.917], [8.456, 5.536, 9.998], [7.662, 10.372, 4.474], [0.7, 6.298, 10.15], [4.313, 6.995, 5.481], [10.207, 1.554, 2.036], [0.132, 11.338, 2.977], [8.931, 6.043, 1.59], [3.738, 8.279, 1.848], [4.989, 3.796, 10.206], [8.055, 6.061, 6.46], [1.623, 3.367, 9.911], [9.417, 7.749, 10.922], [3.951, 0.234, 5.107], [9.246, 10.951, 2.558], [3.74, 9.465, 6.326], [4.807, 2.543, 7.608], [10.024, 8.403, 1.899], [2.754, 6.837, 3.738], [5.653, 3.203, 2.563], [10.787, 9.288, 4.346], [7.3, 7.722, 9.204], [0.949, 4.799, 5.016], [4.797, 5.564, 3.649], [0.518, 1.464, 8.202], [3.193, 3.962, 2.331], [1.336, 5.102, 7.713], [5.042, 7.898, 7.88], [8.547, 7.926, 4.005]], "Si": [[5.912, 6.951, 8.853], [7.682, 11.018, 2.977], [8.731, 7.086, 9.631], [2.902, 10.788, 5.932], [2.777, 2.424, 2.051], [7.204, 4.852, 7.108], [4.838, 8.267, 6.314], [10.102, 8.105, 3.486], [7.777, 8.887, 5.122], [4.632, 5.18, 10.945], [9.278, 7.088, 6.79], [4.722, 4.511, 2.414], [2.333, 7.754, 2.486], [11.172, 2.466, 1.121], [8.956, 4.122, 9.397], [0.665, 10.058, 3.818], [7.003, 2.446, 2.106], [4.825, 3.383, 6.217], [11.042, 5.636, 4.715], [8.973, 7.549, 1.017], [3.964, 9.021, 0.421]]}}, "run_times": ["melt and quench on the learned potential PET-MAD-S 1.6 (with VASP's single points, to correct its pressure), 6 runs (99 to 101 atoms): 4,199 to 6,464 s each on 4 vCPUs (AMD EPYC, Intel Xeon).", "r²SCAN+rVV10 relaxation in VASP, 6 runs (99 to 101 atoms): 547 to 1,385 s each on 16 vCPUs (AMD EPYC, Intel Xeon).", "r²SCAN response to a field in VASP, 4 runs (99 to 101 atoms): 938 to 2,203 s each on 16 vCPUs (AMD EPYC, Intel Xeon).", "r²SCAN response to a field in VASP (again, by damped steps, as the Born charges had missed their sum rule), 3 runs (99 to 101 atoms): 1,450 to 3,443 s each on 16 vCPUs (AMD EPYC, Intel Xeon).", "r²SCAN+rVV10 force constants in VASP, 4 runs (99 to 101 atoms): 1,086 to 1,916 s each on 16 vCPUs (AMD EPYC).", "r²SCAN+rVV10 elastic constants in VASP, 6 runs (99 to 101 atoms): 1,803 to 2,702 s each on 16 vCPUs (AMD EPYC).", "HSE06 levels in VASP, 4 runs (99 to 101 atoms): 150 to 242 s each on 16 vCPUs (AMD EPYC, Intel Xeon).", "r²SCAN optical spectrum in VASP, 4 runs (99 to 101 atoms): 560 to 832 s each on 16 vCPUs (AMD EPYC)."]}